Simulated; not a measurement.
{"formula": "Ba3CaSi2", "space_group": "Ibam", "property": "refractive index and optical absorption", "method": {"name": "r²SCAN by independent particles, moved to HSE06's gap, without excitons, local fields, phonons or spin–orbit coupling", "program": "dft", "known_error": "In our tests on 54 crystals with direct gaps over 1.2 eV, it missed the refractive index measured below the gap by 3% on average, while Abbe numbers were about a quarter too high, and absorption near the edge was often only half the measured."}, "caution": "Some of these results are doubtful; see the notes after them.", "structure": {"cell": {"a": 7.693, "b": 16.066, "c": 7.276}, "sites": [["Ba", "4a", 0, 0, 0.25], ["Ba", "8j", 0.204, 0.313, 0], ["Ca", "4b", 0.5, 0, 0.25], ["Si", "8j", 0.2225, 0.6131, 0]], "relaxed_in": "r²SCAN", "starting_structure": "a calculated one from the Alexandria database"}, "values": {"refractive_index_at_long_wavelengths": 3.87, "electronic_permittivity": 15.0, "refractive_index_at_589_nm": 4.34, "refractive_index_at_589_nm_by_polarisation": {"along a": 4.59, "along b": 4.44, "along c": 3.97}, "birefringence_at_long_wavelengths": 0.176, "birefringence_at_589_nm": 0.623, "abbe_number": null, "onset_of_direct_absorption_at_1_per_μm_eV": 0.39, "onset_above_band_gap_eV": 0.05, "onset_of_direct_absorption_at_10_per_μm_eV": 1.49, "direct_absorption_at_589_nm_per_μm": 49, "efficiency_of_an_ideal_solar_cell_0.5_μm_thick_by_direct_absorption_percent": 6.5}, "ground_state": {"method": "r²SCAN", "program": "dft", "energy_above_hull_meV_per_atom": 44, "magnetic_order": "none"}, "notes_on_the_results": {"notes": ["Every transition is moved up by 0.19 eV, which makes the least direct gap 0.34 eV, as in HSE06. That is also its band gap.", "The transition across r²SCAN's least direct gap, at Γ, is weak: its Kane energy 2|p|²/m is 0.51 eV, as a mean over polarisations (0.00 along a, 0.00 along b and 1.5 along c). The first transition at that point whose mean Kane energy is 1 eV or more lies 1.56 eV higher.", "Some polarisation reaches 1 per μm at 0.35 eV, and at 0.98 eV all of them do, a spread of 0.64 eV. By axis, it is first reached at 0.40 eV along a, 0.98 eV along b and 0.35 eV along c.", "Up to 7 eV, the mean ε₂, smoothed, has peaks of 3.3 at 0.6 eV and 23 at 2.3 eV.", "Light of 589 nm lies above the direct gap, so the index there is the real part of a complex one, which we haven't tested and which can change fast with the wavelength. The mean index doesn't rise from 656 nm to 486, where it is 4.55 and 2.75, so it has no Abbe number.", "Sunlight (AM1.5G) offers 68.1 mA/cm² above the band gap of 0.34 eV, of which a film 500 nm thick on a mirror, with no reflection at its front, absorbs 65.8. With only the radiative loss of a perfect absorber with that gap, a film's efficiency would be 6.5%. That is as uncertain as the absorption near the edge.", "The shift exceeds the gap that it corrects, so the strength of the absorption near the edge is uncertain.", "The onsets share the error of HSE06's gap. In our tests on 27 semiconductors to which it gave under 1 eV, HSE06 missed the measured gap by 0.2 eV on average.", "The remaining notes are on the crystal's structure and ground state.", "In r²SCAN, a gap as narrow as this crystal's is often half the real one, or less."]}, "run_times": {"this_property": ["HSE06 single point with band energies, 3 runs (12 atoms, 32 k-points): from 23 s (bands at 2 k-points) to 35 s (bands at 4 k-points) on 16 vCPUs (AMD EPYC), summing to 92 s.", "r²SCAN single point with independent-particle optics, 2 runs (12 atoms, 75 k-points): 29 s (1 k-point for the optics, 57 empty bands) and 15 min (116 empty bands) on 4 vCPUs (AMD EPYC).", "Together these used 87 vCPU-minutes."]}}